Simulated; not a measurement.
{"material": "amorphous C₆₃B₃₂H₅ at 2.732 g/cm³", "nominal_atomic_percent": {"B": 32.0, "C": 63.0, "H": 5.0}, "how_its_cells_were_made": "Learned potentials (NEPs) cooled 6 melts of about 104 atoms (starting temperature 4000 K) at 8.7 to 140 K/ps, at the stated density. Of several coolings of each, the amorphous one of lowest energy was annealed by the learned potential PET-MAD. The amorphous ones were 6 from NEP89. VASP, in r²SCAN+rVV10 without spin, then relaxed each glass's atoms at 0 K. Springs hindered gas molecules from forming while it was hot. The density is an input. So fast a quench leaves far more dangling bonds than a real film has, and the composition may really crystallise or unmix.", "cell": "Number 3 of 6. One cell's values scatter about the glass's.", "atoms_in_the_cell": {"B": 33, "C": 65, "H": 5}, "structure": {"method": "A learned potential's quench, last relaxed in r²SCAN+rVV10 by our DFT code.", "cubic_cell_side_angstrom": 8.855, "positions_angstrom": {"B": [[5.67, 2.32, 6.48], [0.73, 6.96, 1.65], [0.72, 2.93, 8.12], [3.47, 1.51, 7.15], [4.69, 2.8, 0.27], [8.06, 0.44, 4.98], [0.02, 7.26, 3.23], [7.84, 0.58, 2.4], [6.83, 3.81, 8.62], [7.07, 6.93, 4.35], [7.57, 5.58, 1.45], [6.2, 5.27, 5.78], [0.18, 2.61, 4.07], [2.56, 8.46, 2.18], [2.96, 2.48, 4.86], [0.92, 1.98, 2.64], [6.8, 6.87, 7.47], [7.95, 8.18, 8.15], [4.88, 6.12, 4.84], [1.13, 4.52, 6.25], [5.48, 8.65, 4.31], [8.48, 6.21, 5.91], [0.18, 2.57, 5.83], [7.92, 3.82, 4.65], [3.23, 3.25, 2.41], [6.69, 1.38, 7.65], [3.45, 4.98, 1.31], [3.3, 2.67, 8.29], [4.37, 6.44, 1.55], [1.11, 8.76, 3.78], [5.05, 6.84, 6.49], [2.61, 7.93, 7.32], [1.47, 4.55, 4.48]], "C": [[3.67, 7.37, 2.69], [1.37, 0.55, 6.2], [3.19, 0.95, 4.49], [6.36, 8.0, 6.52], [5.98, 6.22, 3.5], [5.4, 3.28, 5.31], [2.14, 6.83, 6.32], [0.69, 6.91, 6.72], [3.23, 0.88, 2.85], [4.08, 3.55, 4.9], [0.05, 5.03, 4.7], [0.07, 3.67, 6.96], [2.1, 8.6, 0.7], [5.34, 8.27, 8.71], [8.84, 0.96, 3.59], [6.83, 8.33, 5.05], [1.54, 3.06, 4.92], [2.43, 1.97, 2.2], [4.18, 7.59, 5.4], [8.84, 0.94, 6.24], [2.38, 2.07, 0.67], [4.25, 7.1, 0.05], [1.98, 3.32, 8.83], [2.71, 7.46, 5.08], [2.41, 4.59, 2.43], [6.89, 1.82, 2.08], [6.98, 7.04, 1.42], [5.0, 8.21, 2.88], [0.19, 5.53, 1.72], [0.41, 7.34, 8.01], [2.63, 6.82, 3.7], [4.71, 1.02, 6.48], [5.47, 1.8, 2.18], [5.8, 4.83, 3.41], [3.3, 5.18, 7.64], [2.05, 0.03, 4.97], [6.78, 4.28, 1.33], [0.89, 4.44, 2.09], [5.71, 7.02, 2.26], [6.37, 4.09, 4.62], [4.49, 6.06, 7.79], [1.39, 7.34, 0.25], [2.86, 7.61, 8.75], [2.21, 0.61, 7.34], [7.9, 4.52, 7.71], [5.91, 2.7, 8.16], [3.15, 4.26, 8.75], [1.52, 7.5, 2.98], [3.88, 4.92, 4.49], [0.28, 1.52, 8.61], [6.68, 7.57, 0.03], [1.7, 0.93, 8.8], [5.47, 4.31, 2.07], [8.03, 7.93, 2.08], [4.71, 3.08, 1.89], [7.27, 5.57, 6.8], [8.44, 6.34, 4.35], [4.67, 0.73, 2.48], [0.09, 3.21, 2.35], [7.53, 3.06, 1.93], [5.65, 0.18, 7.37], [2.35, 5.39, 6.69], [8.2, 0.84, 7.66], [4.42, 0.36, 5.17], [2.65, 5.31, 3.78]], "H": [[8.68, 1.59, 0.74], [6.83, 1.86, 6.29], [5.14, 0.17, 0.6], [5.26, 5.39, 8.18], [8.55, 5.12, 8.37]]}}, "density": {"method": "It's an input.", "g_per_cm3": 2.73}, "pressure": {"method": "The static pressure at that density, in r²SCAN+rVV10 by our DFT code.", "known_error": "It was within 1.5 GPa of VASP's in 19 films. It depends on the quench, and isn't a prediction of a deposited film's stress.", "caution": "Some of these results are doubtful; see the notes after them.", "gpa": 12.9, "notes_on_the_results": {"caution": ["At this density the quenched network is strongly compressed, so the values below aren't those of a film that is free of stress."]}}, "thermal_conductivity": {"method": "Calculated by the harmonic theory of Allen and Feldman, in r²SCAN+rVV10 without spin, by our plane-wave PAW DFT code. That relaxed the cell's atoms again at its volume, to 0.003 eV/Å, and found its force constants by perturbation theory, at 500 eV and the k-point (¼, ¼, ¼). They were interpolated to 4×4×4 wavevectors, with the long-ranged forces of the Born charges. A mode's diffusivity sums its couplings to the others by the heat flux, and we gave that sum's delta function a Gaussian's standard deviation of 2.6 meV, which is four spacings of the lower half of the modes. The modes have Bose–Einstein statistics, and the structure is frozen at every temperature. Anharmonicity, the long free paths of sound waves, any electrons' heat and a film's interfaces are left out.", "known_error": "It failed its check, and can read far too low. For 17 films of silicon nitride, silicon and carbon at room temperature, it gave a median 0.7 of the measured value, and 0.4 to 1.0 for eight in ten. It told them apart no better than one constant does. Hydrogenated silicon came out at a third of the measured value, and a bulk diamond-like carbon at under a tenth. Three carbon films read 0.8 to 1.5 at room temperature, and 0.4 to 0.9 at 100 K.", "cautions": ["Some of these results are doubtful; see the notes after them."], "at_300_k_w_per_m_k": 1.98, "along_x_y_and_z_at_300_k_w_per_m_k": [2.19, 2.06, 1.7], "by_temperature_w_per_m_k": {"100 K": 0.464, "150 K": 0.882, "200 K": 1.3, "250 K": 1.67, "300 K": 1.98, "400 K": 2.44, "500 K": 2.73, "600 K": 2.92}, "notes_on_the_results": {"cautions": ["In this cell, halving or doubling the Gaussian changes the value at 300 K by 10%.", "In this cell, halving or doubling the Gaussian changes the value at 100 K by 33%."]}}, "dielectric_response": {"method": "Perturbation theory in r²SCAN+rVV10 by our DFT code, on a shifted 2×2×2 mesh, with the ions' part from the harmonic modes at Γ. One soft mode can dominate that part in a cell.", "known_error": "These weren't checked against measurements, and defect levels in a quenched cell's gap can inflate them. In 16 cells the electronic constant was a median 7% above that of a method in VASP, and the static one 11%. In this cell, the program warned that the k-points may be too few for this response.", "electronic_dielectric_constant": 16.2, "static_dielectric_constant": 21.7, "mean_born_charges_e": {"B": 1.29, "C": -0.65, "H": -0.09}}, "run_times": ["r²SCAN+rVV10 relaxation, perturbation theory with a field and Allen–Feldman sums in our DFT code (103 atoms): 368 s on 16 vCPUs (AMD EPYC)."]}